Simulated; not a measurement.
{"formula": "Zr2NbRu", "space_group": "P4/mmm", "property": "relaxed structure and formation energy", "method": {"name": "r²SCAN", "program": "dft", "known_error": "On alloys and other crystals with few anions or none in our tests, it missed measured formation enthalpies by 0.05 eV per atom and volumes by 1.5% on average. Its competing phases and elements may have used any of our builds. Put on one zero, their energies agreed within 0.13 meV per atom in nine of ten, but about one magnetic run in fifty ended in another state."}, "notes": ["A learned potential took the relaxation's first steps, and DFT finished it. No distortion of lower symmetry was looked for, except any that an order of spins or orbitals brings, so the crystal may be unstable against one.", "The hull is built from a list of measured and predicted phases of these elements, in the same method. Most of those were relaxed by a learned potential and then loosely by DFT, which in a few left the potential's cell as it was.", "In our tests the cohesive energies of 22 transition metals missed by 0.4 eV per atom on average, and a compound carries its elements' errors in proportion.", "The states at the Fermi level are averaged over about 0.1 eV.", "The formation energy is relative to ω-Zr (lower in r²SCAN than its usual form), bcc Nb and hcp Ru.", "Our list of phases has no other structure of this formula, so none was compared."], "structure": {"cell": {"a": 3.267, "c": 7.061}, "sites": [["Zr", "2g", 0, 0, 0.2702], ["Nb", "1c", 0.5, 0.5, 0], ["Ru", "1d", 0.5, 0.5, 0.5]], "relaxed_in": "r²SCAN", "before_relaxation": {"source": "a calculated one from the Alexandria database", "space_group": "P4/mmm", "cell": {"a": 3.288, "c": 7.044}, "sites": [["Zr", "2g", 0, 0, 0.268], ["Nb", "1c", 0.5, 0.5, 0], ["Ru", "1d", 0.5, 0.5, 0.5]]}}, "values": {"formation_energy_eV_per_atom": -0.28, "energy_above_hull_meV_per_atom": 80, "cohesive_energy_eV_per_atom": 6.31, "band_gap_eV": 0.0, "states_at_fermi_level_per_eV_per_atom": 0.9, "unenhanced_sommerfeld_coefficient_mJ_per_K2_per_mol_of_atoms": 2.13, "density_g_per_cm3": 8.29, "volume_Å3_per_atom": 18.85, "magnetic_order": "none", "dimensions_of_bonding": 3, "is_polar": false, "nearest_neighbours_Å": {"Zr–Ru": 2.82, "Zr–Nb": 3.0}, "neighbours": {"Zr": "4 Ru at 2.82 Å, 4 Nb at 3.00 Å and 5 Zr (1 at 3.24 and 4 at 3.27 Å)", "Nb": "8 Zr at 3.00 Å and 4 Nb at 3.27 Å", "Ru": "8 Zr at 2.82 Å and 4 Ru at 3.27 Å"}, "shortest_distances_of_other_pairs_Å": {"Nb–Ru": 3.53}, "lowest_mixture_of_other_formulas": [{"formula": "ZrRu", "space_group": "Pm-3m", "share_of_atoms": 0.5, "formation_energy_eV_per_atom": -0.72, "structure_is_from": "the Materials Project"}, {"formula": "Nb", "share_of_atoms": 0.25}, {"formula": "Zr", "share_of_atoms": 0.25}], "energy_above_that_mixture_meV_per_atom": 80}, "notes_on_the_results": {"notes": ["No lower state came from starting with parallel or opposed spins."]}, "run_times": {"relaxation_and_ground_state": ["The learned potential PET-MAD, first guess at the structure, which DFT may not use (4 atoms): 13 s on 4 vCPUs (AMD EPYC).", "r²SCAN single point, 17 runs: from 4 s (4 atoms, 486 k-points, light settings) to 20 s (8 atoms, 216 k-points, spin-polarised, light settings) on 4 vCPUs, summing to 2.9 min.", "r²SCAN relaxation (4 atoms, 486 k-points, 5 steps): 10 s on 4 vCPUs (AMD EPYC).", "r²SCAN relaxation (4 atoms, 2,800 k-points, 6 steps): 10 s on 16 vCPUs (Intel Xeon).", "r²SCAN single point with band energies (4 atoms, 576 k-points, bands at 270 k-points): 9 s on 4 vCPUs (AMD EPYC).", "Together these used 16 vCPU-minutes."]}}